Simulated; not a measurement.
{"title": "On bare monoclinic HfO₂(-111), SiF₄ hands one F to one Hf atom, while the rest of it bonds to an O atom", "sort": "barrier of a ligand's transfer to an oxide", "process": "A model of a step in thermal atomic layer etching. Materials and reagents are varied systematically, so this pair needn't be a known or workable etch.", "equation": "O* + SiF₄ → O–SiF₃* + F*", "notation": "A star marks what is bound to the surface. Each gas is the one written molecule, though some would condense or form dimers, as those of Al and Ga do strongly.", "surface": "bare monoclinic HfO₂(-111). The reacting atom is one of the top Hf atoms, chosen for its low coordination. It starts with 6 O as neighbours. Only paths that hand the ligand to that atom were searched.", "series": [{"series": "On oxides, SiF₄ hands one F to a metal atom, while the rest of it bonds to an O atom", "what_changes": "the surface", "here": "bare monoclinic HfO₂(-111)"}, {"series": "On bare monoclinic HfO₂(-111), a reagent hands one F to one Hf atom, while the rest of it bonds to an O atom", "what_changes": "the reagent", "here": "SiF₄"}, {"series": "On bare monoclinic HfO₂(-111), MF₄ hands one F to one Hf atom, while the rest of it bonds to an O atom", "what_changes": "the central atom M", "here": "Si"}], "method": {"slab": "The slab was cut from the bulk crystal, with 3 trilayers, of which the lowest is held. Its back is bare and relaxed. For this record DFT relaxed all but the 36 held atoms of the slab's 108 (Hf₃₆O₇₂), in a periodic cell of 11.87 by 12.09 Å at 114° (1.31 nm²) that is 27.5 Å high.", "dft": "Plane-wave PAW DFT, with a cutoff of 570 eV (around which the plane waves fade out), the Γ point alone, Gaussian smearing of 0.02 eV and a dipole correction. Each gas is one molecule in a box, at the same cutoff. Structures were converged on r²SCAN+rVV10's own forces, to 0.03 eV/Å unless a doubt says otherwise, by our optimiser, in which a learned potential only chooses the next point. Each energy is then a single point with a search for lower electronic states, magnetic ones included. The values in HSE06-D3(BJ), rev-vdW-DF2, RPBE and ωB97M-V are such single points on r²SCAN+rVV10's structures, and not those methods' own minima or saddles. RPBE has no dispersion term, so can put a state that dispersion binds, as it does a large adsorbed molecule, far too high.", "search": "Paths were searched with the potential PET-MAD (PET-MAD-S 1.6, learned from r²SCAN without spin), with D3(BJ) added. From 32 choices of reacting atoms it relaxed 223 poses with the bonds half made, tried to climb from 33 of them to saddles, and drove the bonds from 20 other starts, and found 20 paths, repeats included. The choices were of these sorts: Si goes to a bridging O of the same Hf atom; Si goes to a bridging O that isn't bonded to that Hf atom. 4 of the lowest paths were then tried in DFT. The record gives one that runs downhill from the gas if there is one, and otherwise the lowest, preferring those without side reactions. Each saddle has a negative curvature in DFT, and was followed down on both sides. A lower path, or another reaction altogether, may exist. The chosen path began with the reagent's centre already on the anion, so DFT also sought the way there, by drawing that bond apart.", "zero_point_terms": "They are harmonic, from the vibrations of 13 atoms at and around the reacting bonds, with all the others held.", "warnings": "The optimiser's points go through the program's interface for dynamics, which can warn of a trajectory's energy whenever the search jumps to an unrelated structure. A real change of electronic state at a given structure shows against its single point, and is then listed as a doubt."}, "known_errors": ["This sort of step hasn't been checked against measurements on surfaces.", "A search with twice the effort and another seed led DFT to a highest saddle or a product over 0.1 eV lower in 8 of 28 repeated cases (by up to 1.19 eV), and to another sort of outcome in 3. On bare oxides alone, it found a lower one in 4 of 7. A finer k-mesh changed 14 cases' energies by 0.003 eV on average (0.4% of their mean size), and by at most 0.01.", "Molecules and crystals passed our check of the changes between like cases, against measured or tabulated enthalpies, which include the vibrations that these energies lack. r²SCAN+rVV10's mean errors, with their shares of the enthalpies' mean size, were 0.17 eV (5%) for 19 sublimations of halides, 0.10 eV (9%) for 13 gaseous dimers and adducts, 0.31 eV (33%) for 9 gas reactions that each exchange two to four F for Cl (half of it from InF₃ alone) and 0.33 eV (35%) for 4 reactions that form gaseous acetylacetonates. In the first two groups its values mostly lie above the enthalpies. On r²SCAN+rVV10's structures the four shares were 4, 8, 50 and 52% in HSE06-D3(BJ); 11, 10, 39 and 46% in rev-vdW-DF2; 43, 42, 41 and 53% in RPBE; 4, 5, 35 and 24% in ωB97M-V.", "Energies are electronic ones, extrapolated to no smearing, with no zero-point, thermal or entropy terms and no spin–orbit coupling. They hold for this slab and coverage, and the slab's size wasn't varied for this case.", "Products in which the halogen has also taken the site of one of the surface's O weren't sought, so the series leave out the few that turned up. "], "doubts": ["Some of these results are doubtful; see the notes after them."], "reacting_bonds": {"site_and_mechanism": "Si goes to a bridging O of the same Hf atom", "bonds_to_form": ["F111–Hf99", "Si109–O106"], "bonds_to_break": ["Si109–F111"], "bonds_free_to_break_or_stay": ["O106–Hf99"]}, "outcome": "One saddle was found on the path.", "values": [{"quantity": "barrier, for a later part of the step", "definition": "The energy of the saddle less that of the path's start.", "eV": {"r²SCAN+rVV10": 0.12, "HSE06-D3(BJ)": 0.11, "rev-vdW-DF2": 0.08, "RPBE": -0.02, "ωB97M-V": 0.13}, "agreement": "The slab's 4 methods with dispersion span 0.05 eV, or 42% of r²SCAN+rVV10's value.", "zero_point_term_to_add_eV": {"r²SCAN+rVV10": -0.02}}, {"quantity": "saddle's energy from the gas, for a later part of the step", "definition": "The energy of the saddle less that of the reactants apart. It's negative where the saddle lies below the gas's level.", "eV": {"r²SCAN+rVV10": -1.95, "HSE06-D3(BJ)": -1.89, "rev-vdW-DF2": -1.53, "RPBE": -0.5, "ωB97M-V": -2.0}, "agreement": "The slab's 4 methods with dispersion agree on the sign, and span 0.47 eV, or 24% of r²SCAN+rVV10's value. RPBE, without dispersion, has the same sign as r²SCAN+rVV10.", "zero_point_term_to_add_eV": {"r²SCAN+rVV10": 0.03}}, {"quantity": "reverse barrier, for a part of the step", "definition": "The energy of the saddle less that of the path's end.", "eV": {"r²SCAN+rVV10": 0.11, "HSE06-D3(BJ)": 0.12, "rev-vdW-DF2": 0.12, "RPBE": 0.16, "ωB97M-V": 0.08}, "agreement": "The slab's 4 methods with dispersion span 0.04 eV, or 36% of r²SCAN+rVV10's value.", "zero_point_term_to_add_eV": {"r²SCAN+rVV10": -0.01}}, {"quantity": "adsorption energy", "definition": "The energy of the path's start less that of the reactants apart. It's negative where the gas binds. That state is a chemically bound adduct, with Si109–O106 formed. Only places near the reacting sites were searched.", "eV": {"r²SCAN+rVV10": -2.07, "HSE06-D3(BJ)": -2.0, "rev-vdW-DF2": -1.61, "RPBE": -0.49, "ωB97M-V": -2.14}, "agreement": "The slab's 4 methods with dispersion agree on the sign, and span 0.53 eV, or 26% of r²SCAN+rVV10's value. RPBE, without dispersion, has the same sign as r²SCAN+rVV10.", "zero_point_term_to_add_eV": {"r²SCAN+rVV10": 0.05}}, {"quantity": "reaction energy", "definition": "The energy of the path's end less that of the reactants apart. It's negative where the step releases energy. The product is the minimum in which this path ends, and may not be the lowest.", "eV": {"r²SCAN+rVV10": -2.06, "HSE06-D3(BJ)": -2.01, "rev-vdW-DF2": -1.64, "RPBE": -0.66, "ωB97M-V": -2.08}, "agreement": "The slab's 4 methods with dispersion agree on the sign, and span 0.44 eV, or 21% of r²SCAN+rVV10's value. RPBE, without dispersion, has the same sign as r²SCAN+rVV10.", "zero_point_term_to_add_eV": {"r²SCAN+rVV10": 0.04}}, {"quantity": "reaction energy to the lowest product found", "definition": "The same equation's energy, to a product that DFT relaxed from a given start, which came from a separate calculation of this gas's adsorption anywhere on this face. No path to that product is given. This case's series take this value. Its route or site: Si goes to a bridging O of the same Hf atom. In it Hf99 is bonded to O75, O78, O96, O105, O102 and O106; O106 is bonded to Si109, Hf82 and Hf99; Si109 is bonded to F111, F112, O106 and F110; F113 is bonded to Hf90. In that product the ligand is mainly on another metal atom than the reacting one.", "eV": {"r²SCAN+rVV10": -2.41, "HSE06-D3(BJ)": -2.27, "rev-vdW-DF2": -1.98, "RPBE": -0.89, "ωB97M-V": -2.5}, "agreement": "The slab's 4 methods with dispersion agree on the sign, and span 0.52 eV, or 22% of r²SCAN+rVV10's value. RPBE, without dispersion, has the same sign as r²SCAN+rVV10."}], "rate_constants": {"about": "log₁₀ of rates in s⁻¹ over one saddle at one site, by harmonic transition-state theory. Each takes its method's energies, and r²SCAN+rVV10's quantum vibrations of the atoms that the zero-point terms cover, with those under 50 cm⁻¹ raised to that. The spread is that of the methods with dispersion. It isn't the whole error, since tunnelling, other paths, anharmonic motion and the other atoms' entropy are left out. None is given where a barrier is too low for the theory, or from a molecule that the method binds by under 3kT. They haven't been checked against measurements, and aren't rates of growth or etching.", "tables": [{"of": "From the path's start over the saddle. The molecule can desorb instead, so this doesn't rank gases by how readily they react. That saddle is only a later part's, and an earlier one may lie higher.", "rates": [{"celsius": 150, "log10_per_second": {"r²SCAN+rVV10": 11.7, "HSE06-D3(BJ)": 11.8, "rev-vdW-DF2": null, "RPBE": null, "ωB97M-V": 11.6}}, {"celsius": 250, "log10_per_second": {"r²SCAN+rVV10": 12.0, "HSE06-D3(BJ)": 12.1, "rev-vdW-DF2": null, "RPBE": null, "ωB97M-V": 11.9}}, {"celsius": 350, "log10_per_second": {"r²SCAN+rVV10": 12.2, "HSE06-D3(BJ)": null, "rev-vdW-DF2": null, "RPBE": null, "ωB97M-V": 12.1}}]}, {"of": "Backwards from the path's end over the saddle. That saddle is only a later part's, and an earlier one may lie higher.", "rates": [{"celsius": 150, "log10_per_second": {"r²SCAN+rVV10": 11.2, "HSE06-D3(BJ)": 11.0, "rev-vdW-DF2": 11.1, "RPBE": 10.6, "ωB97M-V": 11.5}, "spread_in_decades": 0.5}, {"celsius": 250, "log10_per_second": {"r²SCAN+rVV10": 11.4, "HSE06-D3(BJ)": 11.3, "rev-vdW-DF2": 11.3, "RPBE": 10.9, "ωB97M-V": 11.7}, "spread_in_decades": 0.4}, {"celsius": 350, "log10_per_second": {"r²SCAN+rVV10": 11.6, "HSE06-D3(BJ)": 11.5, "rev-vdW-DF2": 11.5, "RPBE": 11.2, "ωB97M-V": 11.8}, "spread_in_decades": 0.3}]}]}, "notes": ["In the potential, 2 of the 20 paths that were found reached the product with no saddle."], "states": {"about": "All of these are r²SCAN+rVV10's, unless a key names another method. An atom's number is its place in the cell, and a bonded neighbour is any atom within about 1.3 times the sum of the covalent radii, which at a saddle can be a mere contact. Energies count from the surface before the step, with any arriving gas far away. An imaginary wavenumber is from DFT's curvature along a direction that the optimiser's model gave, so its size is a lower limit. A slab's gap and edges are those of the whole thin slab at its k-points, surface states and underside included, so they aren't the material's own. Where a molecule has no bound empty level, its LUMO is a state of its box. The dipole is the whole cell's, and is positive where its positive end is on top.", "in_order": [{"state": "the surface before the step", "is": "a minimum", "lengths_Å": {"O106–Hf99": 1.97}, "bonded_neighbours_Å": {"Hf99": "O106 1.97, O75 1.99, O96 2.11, O78 2.24, O102 2.26, O105 2.26", "O106": "Hf82 1.97, Hf99 1.97"}, "bader_charges_e": {"Hf99": 2.69, "O106": -1.25}, "gap_eV": {"r²SCAN+rVV10": 4.56, "HSE06-D3(BJ)": 5.67}, "band_edges_from_the_vacuum_eV": {"r²SCAN+rVV10": {"highest_filled": -6.86, "lowest_empty": -2.3}, "HSE06-D3(BJ)": {"highest_filled": -7.54, "lowest_empty": -1.87}}, "dipole_e_Å": 0.0}, {"state": "the arriving gas", "is": "a molecule of SiF₄", "lengths_Å": {"Si109–F111": 1.56}, "bonded_neighbours_Å": {"Si109": "F113 1.56, F111 1.56, F112 1.56, F110 1.56", "F111": "Si109 1.56"}, "bader_charges_e": {"Si109": 3.4, "F111": -0.85}, "homo_lumo_gap_eV": {"r²SCAN+rVV10": 10.54, "HSE06-D3(BJ)": 11.55}}, {"state": "the path's start", "is": "a minimum", "energy_eV": -2.07, "lengths_Å": {"F111–Hf99": 2.19, "Si109–O106": 1.64, "Si109–F111": 1.81, "O106–Hf99": 2.24}, "bonded_neighbours_Å": {"Hf99": "O96 2.04, O75 2.06, O78 2.15, O105 2.21, O106 2.24, O102 2.25, F111 2.19", "O106": "Si109 1.64, Hf82 2.10, Hf99 2.24", "Si109": "F113 1.58, F112 1.63, F110 1.68, F111 1.81, O106 1.64", "F111": "Si109 1.81, Hf99 2.19"}, "bader_charges_e": {"Hf99": 2.76, "O106": -1.52, "Si109": 3.38, "F111": -0.83, "sum over the atoms from the gas": -0.04}, "gap_eV": {"r²SCAN+rVV10": 4.56, "HSE06-D3(BJ)": 5.69}, "dipole_e_Å": -0.45, "other_bonds_since_the_reactants": "Hf88–F110 formed"}, {"state": "the saddle", "is": "a saddle", "energy_eV": -1.95, "lengths_Å": {"F111–Hf99": 2.0, "Si109–O106": 1.6, "Si109–F111": 2.28, "O106–Hf99": 2.33}, "angles_deg": {"Si109–F111–Hf99": 100, "O106–Hf99–F111": 66, "F111–Si109–O106": 74, "Hf99–O106–Si109": 111}, "imaginary_wavenumber_per_cm": 130, "bonded_neighbours_Å": {"Hf99": "F111 2.00, O96 2.05, O75 2.11, O78 2.16, O105 2.21, O102 2.26, O106 2.33", "O106": "Si109 1.60, Hf82 2.10, Hf99 2.33", "Si109": "F113 1.56, F112 1.60, F110 1.63, F111 2.28, O106 1.60", "F111": "Hf99 2.00, Si109 2.28"}, "bader_charges_e": {"Hf99": 2.77, "O106": -1.55, "Si109": 3.37, "F111": -0.76, "sum over the atoms from the gas": 0.02}, "gap_eV": {"r²SCAN+rVV10": 4.56, "HSE06-D3(BJ)": 5.69}, "dipole_e_Å": -0.41, "other_bonds_since_the_reactants": "Hf88–F110 formed"}, {"state": "the path's end", "is": "a minimum", "energy_eV": -2.06, "lengths_Å": {"F111–Hf99": 1.93, "Si109–O106": 1.59, "Si109–F111": 3.01, "O106–Hf99": 2.38}, "bonded_neighbours_Å": {"Hf99": "F111 1.93, O96 2.07, O78 2.13, O75 2.14, O105 2.19, O102 2.29, O106 2.38", "O106": "Si109 1.59, Hf82 2.16, Hf99 2.38", "Si109": "F113 1.56, F112 1.57, F110 1.62, O106 1.59", "F111": "Hf99 1.93"}, "bader_charges_e": {"Hf99": 2.76, "O106": -1.56, "Si109": 3.37, "F111": -0.72, "sum over the atoms from the gas": 0.07}, "gap_eV": {"r²SCAN+rVV10": 4.56, "HSE06-D3(BJ)": 5.69}, "dipole_e_Å": -0.35, "other_bonds_since_the_reactants": "Hf88–F110 formed"}]}, "structures": {"about": "Positions in Å of the reacting groups and the atoms that hold them, with the vacuum along +z. The minima and saddles are r²SCAN+rVV10's. The slab is periodic in its plane, so two bonded atoms may be printed a cell apart.", "the path's start": "O75 -0.30 2.53 12.36; O78 -3.02 3.55 12.64; Hf82 1.50 1.67 13.20; Hf88 1.98 5.65 13.40; O96 -0.02 5.06 13.43; Hf99 -1.27 3.51 13.89; O102 -2.38 1.59 14.26; O105 -2.37 5.39 14.28; O106 0.57 2.64 14.81; Si109 0.97 3.61 16.07; F110 1.39 5.16 15.60; F111 -0.76 4.13 15.93; F112 2.55 3.24 16.17; F113 0.67 3.35 17.60", "the saddle": "O75 -0.28 2.52 12.38; O78 -3.03 3.56 12.66; Hf82 1.50 1.67 13.19; Hf88 1.97 5.65 13.38; O96 -0.02 5.06 13.50; Hf99 -1.30 3.52 13.94; O102 -2.38 1.56 14.23; O105 -2.38 5.42 14.25; O106 0.66 2.64 14.85; Si109 1.13 3.48 16.13; F110 1.32 5.05 15.75; F111 -1.10 3.86 15.90; F112 2.68 3.15 16.33; F113 0.60 3.25 17.58", "the path's end": "O75 -0.27 2.53 12.40; O78 -3.03 3.56 12.66; Hf82 1.49 1.68 13.21; Hf88 1.98 5.65 13.39; O96 0.00 5.08 13.65; Hf99 -1.34 3.54 13.96; O102 -2.39 1.50 14.14; O105 -2.38 5.45 14.25; O106 0.67 2.71 14.92; Si109 1.31 3.47 16.16; F110 1.68 4.98 15.69; F111 -1.69 3.48 15.85; F112 2.70 2.91 16.62; F113 0.46 3.62 17.45"}, "notes_on_the_results": {"doubts": ["The bond Si109–O106 is already made at the path's start, so the reagent is chemically bound there. No saddle was located for that bond's forming."]}, "run_times": ["search for a molecule's low forms with the learned potential OrbMol-v2 (5 atoms): 18 s on 8 vCPUs (AMD EPYC).", "search for the step's paths with the learned potential PET-MAD and D3(BJ) (113 atoms): 6,765 s on 16 vCPUs (AMD EPYC).", "r²SCAN+rVV10 relaxation, with the learned potential PET-MAD choosing the steps, 10 runs (108 to 113 atoms): 40 to 596 s each on 16 vCPUs (AMD EPYC, AMD EPYC 9755, Intel Xeon).", "r²SCAN+rVV10 single point, with a search for lower electronic states, 13 runs (108 to 113 atoms): 88 to 415 s each on 16 vCPUs (AMD EPYC, AMD EPYC 9755, Intel Xeon).", "r²SCAN+rVV10 relaxation of a molecule in the DFT code, with the learned potential PET-MAD choosing the steps (5 atoms): 31 s on 8 vCPUs (AMD EPYC).", "r²SCAN+rVV10 single point of a molecule in the DFT code, with a search for lower electronic states (5 atoms): 36 s on 8 vCPUs (Intel Xeon).", "r²SCAN+rVV10 search for saddles and their ends in the DFT code, with the learned potential PET-MAD choosing the steps, 2 runs (113 atoms): 2,938 to 4,101 s each on 16 vCPUs (AMD EPYC, Intel Xeon).", "search for the lowest product with the learned potential PET-MAD and D3(BJ) (113 atoms): 392 s on 16 vCPUs (Intel Xeon).", "rev-vdW-DF2 single point, with a search for lower electronic states, 3 runs (108 to 113 atoms): 42 to 130 s each on 16 vCPUs (AMD EPYC, AMD EPYC 9755, Intel Xeon 6975P-C).", "RPBE single point, with a search for lower electronic states, 3 runs (108 to 113 atoms): 43 to 100 s each on 16 vCPUs (AMD EPYC, AMD EPYC 9755).", "HSE06-D3(BJ) single point, with a search for lower electronic states, 2 runs (113 atoms): 22 to 25 s each on one H100.", "ωB97M-V single point, with a search for lower electronic states, 2 runs (113 atoms): 54 s each on one H100.", "rev-vdW-DF2 single point of a molecule in the DFT code, with a search for lower electronic states (5 atoms): 19 s on 8 vCPUs (Intel Xeon).", "RPBE single point of a molecule in the DFT code, with a search for lower electronic states (5 atoms): 7 s on 8 vCPUs (AMD EPYC).", "HSE06-D3(BJ) single point of a molecule in the DFT code, with a search for lower electronic states (5 atoms): 25 s on 8 vCPUs (AMD EPYC).", "ωB97M-V single point of a molecule in the DFT code, with a search for lower electronic states (5 atoms): 38 s on 8 vCPUs (AMD EPYC).", "HSE06-D3(BJ) single point, with a search for lower electronic states (108 atoms): 19 s on one H200.", "ωB97M-V single point, with a search for lower electronic states (108 atoms): 45 s on one H200.", "rev-vdW-DF2 single points on 3 structures in the DFT code, with a search for lower electronic states (113 atoms): 384 s on 16 vCPUs (AMD EPYC 9755).", "RPBE single points on 3 structures in the DFT code, with a search for lower electronic states (113 atoms): 254 s on 16 vCPUs (AMD EPYC 9755).", "HSE06-D3(BJ) single points on 3 structures in the DFT code, with a search for lower electronic states (113 atoms): 63 s on one H100.", "ωB97M-V single points on 3 structures in the DFT code, with a search for lower electronic states (113 atoms): 166 s on one H100.", "r²SCAN+rVV10 force constants by finite differences in the DFT code, 4 runs (108 to 113 atoms): 866 to 1,829 s each on 16 vCPUs (AMD EPYC, AMD EPYC 9755, Intel Xeon 6975P-C).", "r²SCAN+rVV10 force constants by finite differences in the DFT code (5 atoms): 88 s on 8 vCPUs (AMD EPYC)."]}